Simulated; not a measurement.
{"material": "Hf4NiP", "space_group": "P4/mcc (124)", "method": "Plane-wave PAW DFT in our DFT code, on a perfect, fully ordered crystal, which may really be disordered, or stable only at another pressure or temperature. The main method, r²SCAN, relaxed it at 0 K within its space group, and searched its primitive cell for a lower electronic or magnetic state. Its Fermi surface is in r²SCAN, PBEsol, LAK (the meta-GGA of Lebeda, Aschebrock and Kümmel), HSE06 and r²SCAN with spin–orbit coupling, all from that structure and any moments, with no further search. Spin–orbit coupling is left out unless it's named. The interpolated bands were cut into sheets at a row of energies, for a thermal mean at 295 K, and Chambers's formula was summed over the electrons' semiclassical orbits on them, without magnetic breakdown. Except in any section on phonons, the scattering isn't calculated. Every state is assumed to have either the same mean free path λ or the same relaxation time, whose size then cancels from the weak-field Hall coefficient. In r²SCAN, PBEsol, LAK, HSE06 and r²SCAN with spin–orbit coupling the sheets are the program's coarser ones, since the run with the usual ones failed. The Hall tensors for assumed scattering in r²SCAN, PBEsol, LAK, HSE06 and r²SCAN with spin–orbit coupling, at 295 K, and any bands' parts of them, come instead from further runs, in which our own code summed the weak-field limit of Chambers's formula over the sheets' triangles, with no orbits. Those sheets were cut at the usual accuracy, though in LAK, HSE06 and r²SCAN with spin–orbit coupling without the program's optional refinement.", "definitions": "The Hall tensor R is that of E = (R B) × J, and is negative for electrons. Its mean is a third of its trace. The Hall density is 1/|eR|, from that mean, and counts the carriers only for a single round pocket. ρλ is the resistivity times an equal path, and its mean is that of the mean conductivity. The Hall mobility is the size of the mean R over the mean resistivity, so in an anisotropic metal it mixes directions. It's left out where the anisotropy is extreme, or puts it above the mobility for every choice of axes. The ballistic conductance is per area of the named plane. x lies along a, y in the plane of a and b, and z at right angles to both.", "tests": "Our tests, as shares of a Hall tensor's largest component (or of 0.5e-10 m³/C, if that is more), for assumed scattering: in the main method, finer meshes and sheets moved about 4,000 metals' tensors at 0 K by a median 0.3%, about one in 100 by over 10%, and the worst by 56%. Our own sum over the triangles stands in for the orbits where the usual sheets failed, where ρλ differs over tenfold between directions, or where the tensors at 0 and 295 K lie very far apart. In PBEsol, VASP with BoltzTraP2 repeated 131 cells of up to 8 atoms within a median 2.5% for equal paths and 5% for equal times, though a tenth were over about 20% off, and the worst 73%. The finer settings moved the mean transverse magnetoresistance at 100 T nm by a median 0.3% of itself and up to 20%, where it's over 0.001%. HSE06's k-mesh is twice as coarse as the others', and neither it nor the phonons' meshes were tested.", "lab_check": "Our Hall coefficients missed their lab check, which was fixed beforehand for equal paths. In 15 nonmagnetic compounds at room temperature, two of them silicides and none an aluminide, the main method's differed from the measured ones by a median 59%, with one sign wrong, and 5 of 14 elements' signs were wrong too. For equal times the compounds' differed by 57%, with no sign wrong. With the phonons' own scattering they differed by 39%, with no sign wrong, in the 14 that gave a value. Most of the measurements are of films or were read off figures, and three doubtful ones were left out. Other studies of three of our worst misses, which we looked for only afterwards, differ from those used by up to tenfold and lie nearer to ours, so these figures may overstate our errors up to twofold.", "doubts": ["Some of these results are doubtful; see the notes after them."], "with_the_phonons'_scattering": "Its phonons weren't calculated, so its stability is unchecked too.", "Hall_coefficient_at_295_K_for_assumed_scattering_1e-10_m3_C": {"r²SCAN": {"equal_mean_free_paths": {"field along a": -0.329, "field along c": -5.16, "mean": -1.94}, "equal_relaxation_times": {"field along a": 0.901, "field along c": -4.07, "mean": -0.757}}, "PBEsol": {"equal_mean_free_paths": {"field along a": 1.96, "field along c": -0.93, "mean": 0.995}, "equal_relaxation_times": {"field along a": 1.55, "field along c": -0.963, "mean": 0.709}}, "LAK": {"equal_mean_free_paths": {"field along a": -1.08, "field along c": -7.63, "mean": -3.26}, "equal_relaxation_times": {"field along a": 1.33, "field along c": -5.91, "mean": -1.08}}, "HSE06": {"equal_mean_free_paths": {"field along a": -1.79, "field along c": -9.84, "mean": -4.48}, "equal_relaxation_times": {"field along a": 1.11, "field along c": -7.19, "mean": -1.66}}, "r²SCAN with spin–orbit coupling": {"equal_mean_free_paths": {"field along a": -0.21, "field along c": -6.96, "mean": -2.46}, "equal_relaxation_times": {"field along a": 1.44, "field along c": -5.83, "mean": -0.985}}}, "its_mean_for_equal_paths": {"sign": "The methods disagree on its sign.", "range_across_methods_1e-10_m3_C": 5.47, "as_percent_of_their_mean_size": 210.0}, "from_that_mean": {"r²SCAN": {"sign": "as of electrons", "Hall_density_1e22_per_cm3": 3.22, "Hall_density_per_atom": 0.573, "Hall_mobility_for_each_nm_of_path_cm2_V_s": 1.09}, "PBEsol": {"sign": "as of holes", "Hall_density_1e22_per_cm3": 6.27, "Hall_density_per_atom": 1.12, "Hall_mobility_for_each_nm_of_path_cm2_V_s": 0.575}, "LAK": {"sign": "as of electrons", "Hall_density_1e22_per_cm3": 1.91, "Hall_density_per_atom": 0.341, "Hall_mobility_for_each_nm_of_path_cm2_V_s": 1.79}, "HSE06": {"sign": "as of electrons", "Hall_density_1e22_per_cm3": 1.39, "Hall_density_per_atom": 0.248, "Hall_mobility_for_each_nm_of_path_cm2_V_s": 2.33}, "r²SCAN with spin–orbit coupling": {"sign": "as of electrons", "Hall_density_1e22_per_cm3": 2.54, "Hall_density_per_atom": 0.452, "Hall_mobility_for_each_nm_of_path_cm2_V_s": 1.28}}, "by_band_in_r²SCAN_for_equal_paths": {"about": "The bands near the Fermi level, upwards in energy, but for those with next to no part. Two that a screw axis sticks together on a face of the zone count as one.", "bands": [{"percent_of_the_conductivity": 0.1, "part_of_the_mean_Hall_coefficient_1e-10_m3_C": 0.071}, {"percent_of_the_conductivity": 0.5, "part_of_the_mean_Hall_coefficient_1e-10_m3_C": 0.294}, {"percent_of_the_conductivity": 48.0, "part_of_the_mean_Hall_coefficient_1e-10_m3_C": 5.98}, {"percent_of_the_conductivity": 51.3, "part_of_the_mean_Hall_coefficient_1e-10_m3_C": -8.15}, {"percent_of_the_conductivity": 0.2, "part_of_the_mean_Hall_coefficient_1e-10_m3_C": -0.132}]}, "magnetoresistance": {"about": "The rise of the resistivity in a field, in % and to no finer than 0.001, for equal paths. It depends only on the field times the path. A mean is over fields and currents along x, y and z. These values have no lab check.", "transverse_mean": {"r²SCAN": {"100 T nm": 4.6, "1000 T nm": 110.0}, "PBEsol": {"100 T nm": 4.5, "1000 T nm": 100.0}, "LAK": {"100 T nm": 4.3, "1000 T nm": 100.0}, "HSE06": {"100 T nm": 4.3, "1000 T nm": 110.0}, "r²SCAN with spin–orbit coupling": {"100 T nm": 3.9, "1000 T nm": 100.0}}, "longitudinal_mean": {"r²SCAN": {"100 T nm": 1.9, "1000 T nm": 32.0}, "PBEsol": {"100 T nm": 1.9, "1000 T nm": 30.0}, "LAK": {"100 T nm": 1.7, "1000 T nm": 29.0}, "HSE06": {"100 T nm": 1.7, "1000 T nm": 27.0}, "r²SCAN with spin–orbit coupling": {"100 T nm": 1.4, "1000 T nm": 29.0}}, "in_r²SCAN_at_100_T_nm": {"field along x": {"current along x": 2.3, "current along y": 4.4, "current along z": 6.3}, "field along y": {"current along x": 4.4, "current along y": 2.3, "current along z": 6.3}, "field along z": {"current along x": 3.2, "current along y": 3.2, "current along z": 1.1}}}, "Fermi_surface": {"r²SCAN": {"rho_lambda_1e-16_ohm_m2": {"along a": 22.0, "along c": 13.0, "mean": 17.8}, "mean_speed_1e5_m_s": 3.26, "ballistic_conductance_1e15_S_m2": {"(001)": 0.505, "(100)": 0.353, "(110)": 0.36, "(101)": 0.463, "(111)": 0.441}}, "PBEsol": {"rho_lambda_1e-16_ohm_m2": {"along a": 20.8, "along c": 12.9, "mean": 17.3}, "mean_speed_1e5_m_s": 2.98, "ballistic_conductance_1e15_S_m2": {"(001)": 0.508, "(100)": 0.368, "(110)": 0.378, "(101)": 0.474, "(111)": 0.455}}, "LAK": {"rho_lambda_1e-16_ohm_m2": {"along a": 22.3, "along c": 13.3, "mean": 18.2}, "mean_speed_1e5_m_s": 3.38, "ballistic_conductance_1e15_S_m2": {"(001)": 0.492, "(100)": 0.349, "(110)": 0.355, "(101)": 0.453, "(111)": 0.432}}, "HSE06": {"rho_lambda_1e-16_ohm_m2": {"along a": 23.7, "along c": 13.9, "mean": 19.2}, "mean_speed_1e5_m_s": 3.94, "ballistic_conductance_1e15_S_m2": {"(001)": 0.465, "(100)": 0.327, "(110)": 0.332, "(101)": 0.43, "(111)": 0.411}}, "r²SCAN with spin–orbit coupling": {"rho_lambda_1e-16_ohm_m2": {"along a": 24.1, "along c": 13.6, "mean": 19.1}, "mean_speed_1e5_m_s": 3.07, "ballistic_conductance_1e15_S_m2": {"(001)": 0.478, "(100)": 0.324, "(110)": 0.33, "(101)": 0.435, "(111)": 0.413}}}, "at_0_K": {"Hall_coefficient_1e-10_m3_C": {"r²SCAN": {"equal_mean_free_paths": {"field along a": -2.43, "field along c": -7.39, "mean": -4.08}, "equal_relaxation_times": {"field along a": 0.269, "field along c": -3.93, "mean": -1.13}}}, "largest_change_of_a_component_with_finer_meshes_and_sheets_in_r²SCAN": {"equal_mean_free_paths": {"1e-10_m3_C": 0.035, "percent_of_the_largest_component": 0.5}, "equal_relaxation_times": {"1e-10_m3_C": 0.014, "percent_of_the_largest_component": 0.3}}}, "copper_calculated_likewise": {"Hall_coefficient_at_295_K_1e-10_m3_C": {"with_the_phonons'_scattering": {"r²SCAN": -0.399, "PBEsol": -0.389, "RPBE": -0.477}, "equal_mean_free_paths": {"r²SCAN": -0.357, "PBEsol": -0.358, "LAK": -0.35, "HSE06": -0.375}, "equal_relaxation_times": {"r²SCAN": -0.452, "PBEsol": -0.453, "LAK": -0.444, "HSE06": -0.472}}, "transverse_magnetoresistance_at_100_T_nm_percent": {"r²SCAN": 0.027, "PBEsol": 0.027, "LAK": 0.027, "HSE06": 0.028}}, "structure_in_r²SCAN": {"conventional_cell": {"lengths_A": [6.3776, 6.3776, 5.2515], "angles_deg": [90.0, 90.0, 90.0]}, "primitive_vectors_A": [[6.3776, 0.0, 0.0], [0.0, 6.3776, 0.0], [0.0, 0.0, 5.2515]], "fractional_sites": [["Hf", 0.1577, 0.3368, 0.0], ["Hf", 0.8423, 0.6632, 0.0], ["Hf", 0.6632, 0.1577, 0.0], ["Hf", 0.3368, 0.8423, 0.0], ["Hf", 0.8423, 0.3368, 0.5], ["Hf", 0.1577, 0.6632, 0.5], ["Hf", 0.3368, 0.1577, 0.5], ["Hf", 0.6632, 0.8423, 0.5], ["Ni", 0.0, 0.0, 0.25], ["Ni", 0.0, 0.0, 0.75], ["P", 0.5, 0.5, 0.25], ["P", 0.5, 0.5, 0.75]]}, "notes_on_the_results": {"doubts": ["In HSE06 the program warned of a possible lower state, with a gap or unpaired spins, though true metals can get that warning too. None was searched for.", "For a field along at least one axis, the Hall coefficient's sign depends on the scattering.", "In r²SCAN its bands' parts of the mean Hall coefficient for equal paths nearly cancel, so unequal scattering could change even its sign."]}, "run_times": ["r²SCAN relaxation of the crystal, with a search for lower electronic states, in our DFT code (12 atoms): 334 s on 32 vCPUs (AMD EPYC 9755).", "r²SCAN Fermi sheets at 295 K, with their orbits in a magnetic field, in our DFT code, in which at least one calculation stopped for want of memory: 112 s on 16 vCPUs (AMD EPYC 9755).", "r²SCAN Fermi sheets at 295 K, with their orbits in a magnetic field, in our DFT code (12 atoms): 111 s on 16 vCPUs (AMD EPYC 9R45).", "r²SCAN Fermi sheets at 0 K, with their orbits in a magnetic field, in our DFT code, 2 runs (12 atoms): 76 to 79 s each on 16 vCPUs (AMD EPYC, AMD EPYC 9755).", "PBEsol Fermi sheets at 295 K, with their orbits in a magnetic field, in our DFT code, in which at least one calculation stopped for want of memory: 330 s on 16 vCPUs (Intel Xeon).", "PBEsol Fermi sheets at 295 K, with their orbits in a magnetic field, in our DFT code (12 atoms): 116 s on 16 vCPUs (AMD EPYC).", "LAK Fermi sheets at 295 K, with their orbits in a magnetic field, in our DFT code, in which at least one calculation stopped for want of memory: 102 s on 16 vCPUs (AMD EPYC 9755).", "LAK Fermi sheets at 295 K, with their orbits in a magnetic field, in our DFT code (12 atoms): 143 s on 16 vCPUs (AMD EPYC).", "HSE06 Fermi sheets at 295 K, with their orbits in a magnetic field, in our DFT code, in which at least one calculation stopped for want of memory: 242 s on 16 vCPUs (Intel Xeon).", "HSE06 Fermi sheets at 295 K, with their orbits in a magnetic field, in our DFT code (12 atoms): 149 s on 16 vCPUs (AMD EPYC).", "r²SCAN with spin–orbit coupling Fermi sheets at 295 K, with their orbits in a magnetic field, in our DFT code, in which at least one calculation stopped for want of memory: 717 s on 16 vCPUs (AMD EPYC).", "r²SCAN with spin–orbit coupling Fermi sheets at 295 K, with their orbits in a magnetic field, in our DFT code (12 atoms): 321 s on 16 vCPUs (Intel Xeon).", "r²SCAN Fermi sheets at 295 K, for the sum over their triangles, in our DFT code (12 atoms): 494 s on 16 vCPUs (AMD EPYC).", "PBEsol Fermi sheets at 295 K, for the sum over their triangles, in our DFT code, 2 runs (12 atoms): 137 to 611 s each on 16 vCPUs (AMD EPYC).", "LAK Fermi sheets at 295 K, for the sum over their triangles, in our DFT code (12 atoms): 106 s on 16 vCPUs (AMD EPYC).", "HSE06 Fermi sheets at 295 K, for the sum over their triangles, in our DFT code (12 atoms): 163 s on 16 vCPUs (Intel Xeon).", "r²SCAN with spin–orbit coupling Fermi sheets at 295 K, for the sum over their triangles, in our DFT code, in which at least one calculation stopped for want of memory: 592 s on 16 vCPUs (Intel Xeon).", "r²SCAN with spin–orbit coupling Fermi sheets at 295 K, for the sum over their triangles, in our DFT code (12 atoms): 315 s on 32 vCPUs (Intel Xeon)."]}